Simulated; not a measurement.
{"formula": "Rh3GeBi2", "space_group": "Cmc2_1", "property": "relaxed structure and formation energy", "method": {"name": "r²SCAN", "program": "dft", "known_error": "On compounds other than oxides and halides in our tests, it missed measured formation enthalpies by 0.06 eV per atom and volumes by 1.6% on average. Its competing phases and elements may have used any of our builds. Put on one zero, their energies agreed within 0.13 meV per atom in nine of ten, but about one magnetic run in fifty ended in another state."}, "notes": ["A learned potential took the relaxation's first steps, and DFT finished it. No distortion of lower symmetry was looked for, except any that an order of spins or orbitals brings, so the crystal may be unstable against one.", "The values with spin–orbit coupling rest on a further run, with no atom moved. All the others leave it out. In our tests on four compounds of Pb, formation energies lay 0.12 eV per atom below measured enthalpies on average without the coupling, and 0.03 below with it.", "The hull is built from a list of measured and predicted phases of these elements, in the same method. Most of those were relaxed by a learned potential and then loosely by DFT, which in a few left the potential's cell as it was.", "In our tests the cohesive energies of 22 transition metals missed by 0.4 eV per atom on average, and a compound carries its elements' errors in proportion.", "Without spin–orbit coupling, which lowers free atoms of Tl, Pb, Bi and Po, the cohesive energy is too high.", "The states at the Fermi level are averaged over about 0.1 eV.", "A label such as Rh1 counts that element's sites, in the structure's order.", "The formation energy is relative to fcc Rh, diamond Ge and rhombohedral Bi.", "Our list of phases has no other structure of this formula, so none was compared."], "structure": {"cell": {"a": 11.694, "b": 6.775, "c": 5.755}, "sites": [["Rh", "4a", 0, 0.0428, 0], ["Rh", "8b", 0.126, 0.4603, 0.0275], ["Ge", "4a", 0, 0.301, 0.3113], ["Bi", "8b", 0.1729, 0.1708, 0.7126]], "relaxed_in": "r²SCAN", "before_relaxation": {"source": "a calculated one from the Alexandria database", "space_group": "Cmc2_1", "cell": {"a": 11.819, "b": 6.819, "c": 5.793}, "sites": [["Rh", "4a", 0, 0.0435, 0], ["Rh", "8b", 0.1261, 0.4607, 0.0257], ["Ge", "4a", 0, 0.3006, 0.3119], ["Bi", "8b", 0.1737, 0.1687, 0.7131]]}}, "values": {"formation_energy_eV_per_atom": -0.309, "energy_above_hull_meV_per_atom": 35, "cohesive_energy_eV_per_atom": 4.44, "band_gap_eV": 0.0, "states_at_fermi_level_per_eV_per_atom": 0.5, "unenhanced_sommerfeld_coefficient_mJ_per_K2_per_mol_of_atoms": 1.19, "density_g_per_cm3": 11.64, "volume_Å3_per_atom": 19.0, "magnetic_order": "none", "formation_energy_with_spin_orbit_eV_per_atom": -0.264, "band_gap_with_spin_orbit_eV": 0.0, "states_at_fermi_level_with_spin_orbit_per_eV_per_atom": 0.49, "dimensions_of_bonding": 3, "is_polar": true, "nearest_neighbours_Å": {"Rh–Ge": 2.45, "Rh–Bi": 2.73}, "neighbours": {"Rh1": "2 Ge at 2.50 and 2.57 Å, 4 Bi (2 at 2.75 and 2 at 2.77 Å) and 4 Rh (2 at 2.94 and 2 at 3.19 Å)", "Rh2": "2 Ge at 2.45 and 2.52 Å, 4 Bi (2 at 2.73, 1 at 2.77 and 1 at 3.29 Å) and 4 Rh (2 at 2.93, 1 at 2.95 and 1 at 3.19 Å)", "Ge": "6 Rh at 2.45 to 2.57 Å and 2 Bi at 3.19 Å", "Bi": "6 Rh (5 at 2.73 to 2.77 and 1 at 3.29 Å) and 1 Ge at 3.19 Å"}, "shortest_distances_of_other_pairs_Å": {"Bi–Bi": 3.56, "Ge–Ge": 3.94}, "lowest_mixture_of_other_formulas": [{"formula": "RhBi2", "space_group": "P2_1/c", "share_of_atoms": 0.5, "formation_energy_eV_per_atom": -0.22, "structure_is_from": "the Materials Project"}, {"formula": "Rh2Ge", "space_group": "Pnma", "share_of_atoms": 0.5, "formation_energy_eV_per_atom": -0.468, "structure_is_from": "the Materials Project"}], "energy_above_that_mixture_meV_per_atom": 35}, "notes_on_the_results": {"notes": ["No lower state came from starting with parallel spins."]}, "run_times": {"relaxation_and_ground_state": ["The learned potential PET-MAD, first guess at the structure, which DFT may not use (12 atoms): 10 s on 4 vCPUs (AMD EPYC).", "r²SCAN single point, 5 runs (12 atoms): from 17 s (126 k-points, light settings) to 50 s (360 k-points) on 4 vCPUs (AMD EPYC), summing to 2.7 min.", "r²SCAN relaxation (12 atoms, 200 k-points, 5 steps): 20 s on 16 vCPUs (AMD EPYC).", "r²SCAN single point with band energies (12 atoms, 192 k-points, bands at 185 k-points): 27 s on 16 vCPUs (AMD EPYC).", "r²SCAN single point with density of states (12 atoms, 105 k-points, 840-point k-mesh for the density of states): 26 s on 16 vCPUs (AMD EPYC).", "r²SCAN+SOC single point with density of states (12 atoms, 105 k-points, 840-point k-mesh for the density of states): 67 s on 16 vCPUs (AMD EPYC).", "Together these used 49 vCPU-minutes."]}}